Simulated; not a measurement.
{"series": "Capture at the levels of C_i in monoclinic ZrO₂", "what_changes": "the charge", "about": "These values are gathered from the members' own records, and the series may have further members that aren't given here. A pair of members is compared in the methods that have both. The methods disagree on it if two put it in opposite orders, each by more than any stated margin, and it's otherwise too close to tell if one is within that margin. Signs are counted likewise. A percentage is null where the mean size is within the margin. Agreement between methods doesn't show that they're right.", "quantities": [{"quantity": "the level above the valence band, in eV", "methods_and_checks": ["DFT, in supercells of 120 to 224 sites, with the screened hybrid HSE06, r²SCAN with 1/ε∞ of exact exchange (DD-r²SCAN), the middle-range hybrid HISS and plain r²SCAN. Each has its own band edges and its own curves, along the line between the two charges' minima. A small v is a vacancy. HSE06's levels passed their lab check, missing 55 measured ones, mostly in Si, Ge and GaN, by 0.13 eV on average (10% of the gap), while HISS's and r²SCAN's failed it. HSE06's differences within a host missed by 0.14 eV, nearly their own mean size, its only three in oxides were about 0.4 eV too shallow, and no gate oxide or silicon nitride was checked."], "members": [{"member": "(+2/+1)", "note": "+1 is never the stable charge.", "HSE06": 3.71, "DD-r²SCAN": 3.99, "HISS": 4.28, "r²SCAN": 2.84}, {"member": "(+1/0)", "note": "+1 is never the stable charge. 0 is never the stable charge.", "HSE06": 3.63, "DD-r²SCAN": 4.07, "HISS": 4.29, "r²SCAN": 2.87}], "agreement": {"margin": 0.03, "all methods": {"on_each_member's_sign": {"disagree": 0}, "on_each_pair's_order": {"agree": 0}}, "DD-r²SCAN against HSE06": {"on_each_member's_sign": {"disagree": 0}, "on_each_pair's_order": {"agree": 0}, "mean_difference": 0.36, "mean_absolute_difference_as_percent_of_the_mean_size": 9.8, "mean_absolute_difference_in_changes_between_members_as_percent_of_their_mean_size": 200.0}, "HISS against HSE06": {"on_each_member's_sign": {"disagree": 0}, "on_each_pair's_order": {"agree": 0, "disagree": 0}, "mean_difference": 0.615, "mean_absolute_difference_as_percent_of_the_mean_size": 16.8, "mean_absolute_difference_in_changes_between_members_as_percent_of_their_mean_size": 112.5}, "r²SCAN against HSE06": {"on_each_member's_sign": {"disagree": 0}, "on_each_pair's_order": {"agree": 0, "disagree": 0}, "mean_difference": -0.815, "mean_absolute_difference_as_percent_of_the_mean_size": 22.2, "mean_absolute_difference_in_changes_between_members_as_percent_of_their_mean_size": 137.5}}}, {"quantity": "the mean of the two charges' relaxation energies, in eV", "methods_and_checks": ["DFT, in supercells of 120 to 224 sites, with the screened hybrid HSE06, r²SCAN with 1/ε∞ of exact exchange (DD-r²SCAN), the middle-range hybrid HISS and plain r²SCAN. Each has its own band edges and its own curves, along the line between the two charges' minima. A small v is a vacancy. These missed their lab check: 20 in HSE06, mostly in GaN, were too large by 0.17 eV on average (53% of their mean), as an offset and not a factor, though changes within a host were good to 28%."], "members": [{"member": "(+2/+1)", "note": "+1 is never the stable charge.", "HSE06": 1.44, "DD-r²SCAN": 1.5, "HISS": 1.58, "r²SCAN": 1.31}, {"member": "(+1/0)", "note": "+1 is never the stable charge. 0 is never the stable charge.", "HSE06": 1.36, "DD-r²SCAN": 1.42, "HISS": 1.5, "r²SCAN": 1.27}], "agreement": {"margin": 0.03, "all methods": {"on_each_member's_sign": {"disagree": 0}, "on_each_pair's_order": {"disagree": 0}}, "DD-r²SCAN against HSE06": {"on_each_member's_sign": {"disagree": 0}, "on_each_pair's_order": {"disagree": 0}, "mean_difference": 0.06, "mean_absolute_difference_as_percent_of_the_mean_size": 4.3, "mean_absolute_difference_in_changes_between_members_as_percent_of_their_mean_size": 0.0}, "HISS against HSE06": {"on_each_member's_sign": {"disagree": 0}, "on_each_pair's_order": {"disagree": 0}, "mean_difference": 0.14, "mean_absolute_difference_as_percent_of_the_mean_size": 10.0, "mean_absolute_difference_in_changes_between_members_as_percent_of_their_mean_size": 0.0}, "r²SCAN against HSE06": {"on_each_member's_sign": {"disagree": 0}, "on_each_pair's_order": {"disagree": 0}, "mean_difference": -0.11, "mean_absolute_difference_as_percent_of_the_mean_size": 7.9, "mean_absolute_difference_in_changes_between_members_as_percent_of_their_mean_size": 50.0}}}, {"quantity": "the classical barrier to capturing an electron, in eV, where the level is in the gap and the curves give one under 2.5", "methods_and_checks": ["DFT, in supercells of 120 to 224 sites, with the screened hybrid HSE06, r²SCAN with 1/ε∞ of exact exchange (DD-r²SCAN), the middle-range hybrid HISS and plain r²SCAN. Each has its own band edges and its own curves, along the line between the two charges' minima. A small v is a vacancy. These missed their lab check: half of 16 in HSE06 were 0.12 to 2.3 eV where the measured activation energy is under 0.09, so a high one doesn't show that the real capture is slow."], "members": [{"member": "(+2/+1)", "note": "+1 is never the stable charge. HSE06's and r²SCAN's rest on an extended curve.", "HSE06": 0.04, "HISS": 0.08, "r²SCAN": 0.02}, {"member": "(+1/0)", "note": "+1 is never the stable charge. 0 is never the stable charge.", "HSE06": 0.02, "DD-r²SCAN": 0.06, "HISS": 0.02, "r²SCAN": 0.0}]}, {"quantity": "the classical barrier to capturing a hole, in eV, where the level is in the gap and the curves give one under 2.5", "methods_and_checks": ["DFT, in supercells of 120 to 224 sites, with the screened hybrid HSE06, r²SCAN with 1/ε∞ of exact exchange (DD-r²SCAN), the middle-range hybrid HISS and plain r²SCAN. Each has its own band edges and its own curves, along the line between the two charges' minima. A small v is a vacancy. These missed their lab check: half of 16 in HSE06 were 0.12 to 2.3 eV where the measured activation energy is under 0.09, so a high one doesn't show that the real capture is slow."], "members": [{"member": "(+2/+1)", "note": "+1 is never the stable charge."}, {"member": "(+1/0)", "note": "+1 is never the stable charge. 0 is never the stable charge. HSE06's, DD-r²SCAN's and HISS's rest on an extended curve."}]}]}